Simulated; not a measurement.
{"formula": "UMn2Si2", "space_group": "I4/mmm", "property": "surface energy and work function", "of": {"face": "(0 0 1)", "termination": "half a plane of U, with Si at 1.18 Å beneath it as cut"}, "method": {"name": "r²SCAN on a slab", "program": "dft", "known_error": "In our r²SCAN tests on four faces of Fe and Ni, work functions were 0.25 to 1.0 eV too low, and Fe's mean surface energy matched measurement; other magnets' are untested."}, "notes": ["The slab was started in the crystal's magnetic order, and no other was tried at the face.", "Its f electrons can settle in other orbitals than the crystal's, which isn't checked directly. In our tests that moved a metal's surface energy by about 0.1 J/m², and made an oxide's far too high.", "The surface stress is rough: in our test on one face of a metal, it went from 0.8 to 1.9 N/m with the mesh and the thickness.", "The moments are sizes, for each element's outermost atoms, however deep those lie. Each is within a sphere whose radius is about 0.4 of its atom's shortest bond, so a change in that bond at the face changes the value by that alone.", "The cut leaves half of one plane on each side, and a face that ends in a whole plane can have very different values.", "The cut breaks 24.9 U–Mn (3.24 to 3.35 Å), 24.9 U–Si (3.06 to 3.08 Å) and 6.2 Si–Si (2.37 Å) bonds per nm², for the two new faces together.", "The slab is bare and stoichiometric. A learned potential (PET-OMat) chose its cut and starting positions, from which r²SCAN relaxed it. A reconstruction may have been missed, and no other thickness was tried.", "The values leave out spin–orbit coupling.", "The remaining notes are on the crystal's structure and ground state.", "A partly filled 5f shell has several states in r²SCAN, and a calculation can end in one that is up to 0.1 eV per atom above the lowest, with another gap and another ranking of the magnetic orders. In our tests, r²SCAN's volumes for metals with moments on uranium ran from 4% too small to 7% too large.", "DFT can miss strong correlation in the 5f bands of uranium, so the real states at the Fermi level may be quite different.", "r²SCAN can give a metal moments that are too large, or that the real one lacks, and can choose the wrong order.", "r²SCAN's large moments on Mn made several metals' volumes over 5% too large in our tests."], "caution": "Some of these results are doubtful; see the notes after them.", "structure": {"cell": {"a": 4.004, "c": 10.366}, "sites": [["U", "2a", 0, 0, 0], ["Mn", "4d", 0, 0.5, 0.25], ["Si", "4e", 0, 0, 0.3858]], "relaxed_in": "r²SCAN", "starting_structure": "a measured one from the Crystallography Open Database", "slab": {"atoms": 40, "thickness_A": 10.4, "surface_cell": {"a": 3.99, "b": 16.09, "gamma": 90.0}}}, "values": {"surface_energy_J_per_m2": 1.96, "work_function_eV": 3.18, "tensile_surface_stress_averaged_over_directions_N_per_m": 0.1, "outer_atoms_move_out_from_slab_middle_A": {"U": -0.36}, "moment_within_spheres_of_topmost_atoms_μB": {"U": 2.51, "Mn": {"least": 2.93, "greatest": 3.29}}, "their_moment_within_spheres_in_the_crystal_μB": {"U": 2.31, "Mn": 3.13}}, "ground_state": {"method": "r²SCAN", "program": "dft", "energy_above_hull_meV_per_atom": 0, "magnetic_order": "antiferromagnetic"}, "notes_on_the_results": {"notes": ["Those differ slightly, which adds to the error of any difference between the runs, and can by itself fail a check.", "The final run leaves forces of up to 0.24 eV/Å, so the slab isn't fully relaxed.", "The remaining notes are on the crystal's structure and ground state.", "Its volume ends 6% larger than in the measured structure from which it began, which is beyond the usual error.", "The ground state's moments on uranium are the spins alone, without the orbital moments that spin–orbit coupling brings. The real moments on uranium, and their order, may be quite different, and in many such metals they vanish.", "In its magnetic order, a distortion strains the crystal by up to 1.3% and shifts atoms by up to 0.03 Å, which is averaged out in the structure that is given.", "Spin–orbit coupling takes the ground state's density of states at the Fermi level from 0.38 to 0.51 per eV per atom."]}, "run_times": {"this_property": ["The learned potential PET-OMat, first guess at the structure, which DFT may not use (10 atoms): 9 s on 4 vCPUs (Intel Xeon).", "The learned potential PET-OMat, screening and relaxations of candidate slabs, 3 runs (at most 96 atoms): from 39 s (1 face) to 4.7 min (12 faces) on 16 vCPUs, summing to 6.1 min.", "r²SCAN relaxation in a fixed cell, 2 runs (spin-polarised, cell with vacuum): 4.7 min (20 atoms, 50 k-points, 6 steps) and 12 min (40 atoms, 30 k-points, 10 steps) on 16 vCPUs (Intel Xeon).", "r²SCAN single point, 4 runs (spin-polarised): from 2.2 min (10 atoms, 1,764 k-points) to 8.8 min (20 atoms, 98 k-points, cell with vacuum) on 16 vCPUs (Intel Xeon), summing to 21 min.", "r²SCAN single point, with its SCF unconverged, 2 runs (spin-polarised, cell with vacuum): 26 min (20 atoms, 196 k-points) and 85 min (40 atoms, 56 k-points) on 16 vCPUs (Intel Xeon).", "r²SCAN single point, 2 runs (spin-polarised, cell with vacuum): 46 min (20 atoms, 196 k-points) and 80 min (40 atoms, 56 k-points) on 32 vCPUs (Intel Xeon).", "r²SCAN relaxation in a fixed cell (20 atoms, 100 k-points, spin-polarised, cell with vacuum, 20 steps): 51 min on 16 vCPUs (Intel Xeon).", "r²SCAN relaxation in a fixed cell, unfinished (40 atoms, 35 k-points, spin-polarised, cell with vacuum): 5.0 h on 16 vCPUs (Intel Xeon).", "Together these used 202 vCPU-hours.", "These runs were for 4 cuts of its faces together."]}}